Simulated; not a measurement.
{"formula": "FeSO4·H2O", "space_group": "C2/c", "property": "the elastic constants, and the bulk, shear and Young's moduli", "method": {"name": "small strains, starting from the crystal as relaxed in revPBE", "program": "our DFT code", "run_in": "revPBE", "as_run": ["Our DFT code strained the relaxed crystal, in revPBE."], "by_quantity": ["bulk modulus: revPBE, Hill's mean"], "in_general": "The cell is strained slightly along each independent direction, its atoms are relaxed, and the elastic constants are read from the stresses, in the ground state's own method and magnetic order. The moduli are Hill's means for a dense polycrystal at 0 K. They say how a perfect crystal gives at first, and nothing of when it yields or breaks. Our DFT code, VASP or ABINIT gives the forces and stresses, and our own scripts fit the constants to them. Outside our DFT code they also relax the atoms, and they correct VASP's stress for its cutoff."}, "notes": ["Our DFT code strained the relaxed crystal, in revPBE."], "values": {"bulk_modulus_in_GPa": 39, "shear_modulus_in_GPa": 22, "Young's_modulus_in_GPa": 55}, "structure": {"cell": {"a": 7.06, "b": 7.96, "c": 7.896, "beta": 114.41}, "sites": [["Fe", "4c", 0.25, 0.25, 0], ["H", "8f", 0.0875, 0.0374, 0.7104], ["S", "4e", 0, 0.4207, 0.25], ["O", "4e", 0, 0.8893, 0.25], ["O", "8f", 0.0241, 0.3144, 0.1056], ["O", "8f", 0.1908, 0.4678, 0.8385]], "relaxed_in": "revPBE", "starting_structure": "a measured one from the Crystallography Open Database"}, "notes_on_the_results": {"notes": ["Elastic constants in GPa (atoms relaxed under strains of about 1%, x along a and y in the plane of a and b): C₁₁ = 85.6, C₁₂ = 44.5, C₁₃ = 19.5, C₂₂ = 61.8, C₂₃ = 19.2, C₃₃ = 55.9, C₄₄ = 19.9, C₅₅ = 25.3, C₆₆ = 28.6, C₁₅ = −13.0, C₂₅ = −5.1, C₃₅ = −4.2, C₄₆ = 0.8.", "A polycrystal, by Hill's mean: bulk modulus 38.8 GPa, shear modulus 21.6 GPa, Young's modulus 54.6 GPa, Poisson's ratio 0.27."]}, "run_times": {"this_calculation": ["Our DFT code, revPBE relaxation in a fixed cell for the elastic constants, 9 runs (36 atoms, 150 k-points, spin-polarised): from 39 s (5 steps) to 2.4 min (6 steps) on 16 vCPUs, summing to 13 min.", "Our DFT code, revPBE single point for the elastic constants (36 atoms, 150 k-points, spin-polarised): 14 s on 16 vCPUs (AMD EPYC).", "Together these used 3.4 vCPU-hours."]}}